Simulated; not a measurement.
{"formula": "La2ZnPdO6", "space_group": "P2_1/c", "property": "point defect", "of": {"defect": "N on O's site", "site": ["O", "4e", 0.2573, 0.7064, 0.0448]}, "method": {"name": "r²SCAN supercell at one k-point, searched from several starting structures in PBEsol, corrected for its size, and set against HSE06's band edges", "program": "VASP 6.6.1, with our DFT code for the band edges and the permittivity, and pydefect 0.10.1 for the correction", "known_error": "Twenty-four acceptors' levels were 0.26 eV from measured ones on average, and mostly too deep; formation energies were 0.5 eV off for Schottky and Frenkel pairs, nearly all in halides, and a like calculation of neutral oxygen vacancies was 0.8 eV off."}, "notes": ["Each charge's spin was chosen at a k-point that splits degenerate levels, and in PBEsol unless another came close there, so a higher one may be the true one. Only the nearest neighbours are listed, so longer bonds may be left out. In such a compound of Pd, HSE06's gap may be too wide as well as too narrow, and the levels' depths err with it. The edges' error also passes into the formation energies of charged states, and of those with a shallow or localised carrier.", "The remaining notes are on the crystal's structure and ground state.", "The gap of an oxide of Zn, Cd, In or tetravalent Sn in r²SCAN is often half the real one."], "caution": "Some of these results are doubtful; see the notes after them.", "structure": {"cell": {"a": 5.583, "b": 5.652, "c": 9.673, "beta": 125.22}, "sites": [["La", "4e", 0.2594, 0.0451, 0.7496], ["Zn", "2a", 0, 0, 0], ["Pd", "2d", 0.5, 0, 0.5], ["O", "4e", 0.169, 0.0186, 0.253], ["O", "4e", 0.2573, 0.7064, 0.0448], ["O", "4e", 0.3409, 0.213, 0.0456]], "relaxed_in": "r²SCAN", "starting_structure": "a calculated one from the Alexandria database"}, "values": {"host_band_gap_eV": 2.94, "stable_charges": [1, 0, -1], "transition_levels": [{"charges": "+1/0", "above_valence_band_eV": 1.34, "below_conduction_band_eV": 1.59}, {"charges": "0/-1", "above_valence_band_eV": 2.01, "below_conduction_band_eV": 0.93}], "formation_energy_with_fermi_level_at_valence_band_top_eV": {"+1": 3.15, "0": 4.49, "-1": 6.5}, "formation_energy_with_fermi_level_in_mid_gap_eV": 4.49, "growth_for_these_energies": {"chemical_potentials_from_elements_at_0_K_eV": {"N": -1.03, "O": -0.95}, "in_equilibrium_with": ["N₂ gas at 1000 K and 1 bar", "solid ZnO from the Materials Project", "solid La₂Pd₂O₅ from the Materials Project", "solid La₂O₃ from the Materials Project"]}, "unpaired_electrons": {"+1": 2, "0": 1, "-1": 0}, "capture_of_a_carrier": {"charge_before": -1, "captures": "hole", "zero_phonon_line_eV": 2.01, "relaxation_energy_eV": 0.5, "mean_phonon_energy_meV": 45, "huang_rhys_factor": 11.1, "classical_barrier_to_nonradiative_capture_eV": 1.14, "emission_peak_if_radiative_eV": 1.51, "emission_width_at_300_K_eV": 0.42}}, "ground_state": {"method": "r²SCAN", "program": "our DFT code", "energy_above_hull_meV_per_atom": 0, "magnetic_order": "none"}, "notes_on_the_results": {"notes": ["Charges from +1 to −1 were calculated, in a supercell of 80 atoms whose images lie 11.2 Å apart. There, at one mean-value k-point, away from Γ, VASP relaxed eleven defect structures with PBEsol, and then, with r²SCAN, the best at each charge that the defect held. A relaxation stops, often at its first step in the second functional, once it is predicted to gain under 4 meV more in the first or 8 meV in the second, and that gain is counted. One that runs out of steps may have up to 50 meV left. The size correction (after Kumagai and Oba) uses a static permittivity of 22 to 23 by axis. Of three sites it is on the one that is lowest at a charge of −1, by 0.01 and 0.02 eV in PBEsol. Its other charges were started only there, and on another site its levels may differ.", "Aligned by the mean electrostatic potential, HSE06's valence-band top lies 0.97 eV below r²SCAN's, and its conduction-band bottom 0.30 eV above r²SCAN's, whose gap is 1.67 eV with the supercell's settings. Unless it is said below, a deep level stays put while those edges move, so its depth changes by that edge's shift.", "At a charge of −1, it has 1 Zn at 1.99 Å, 1 Pd at 2.01 Å and 3 La at 2.39 to 2.72 Å, where O had 1 Pd at 2.02 Å, 1 Zn at 2.07 Å and 3 La at 2.43 to 2.79 Å. At a charge of 0, with one unpaired electron and 68% of the atoms' spin on one N, it has 1 Pd at 1.96 Å, 1 Zn at 2.07 Å and 3 La at 2.55 to 2.84 Å, where O had 1 Pd at 2.02 Å, 1 Zn at 2.07 Å and 3 La at 2.43 to 2.79 Å. At a charge of +1, with two unpaired electrons and 61% of the atoms' spin on one N, it has 1 Pd at 1.88 Å, 1 Zn at 2.14 Å and 3 La at 2.66 to 2.86 Å, where O had 1 Pd at 2.02 Å, 1 Zn at 2.07 Å and 3 La at 2.43 to 2.79 Å.", "By these energies the crystal can't form from O₂ at 1000 K and 1 bar (−1.10 eV for O), so the growth that needs the least of that gas is taken, whether or not it is the best.", "At a charge of −1 the defect can capture a hole from the valence-band top, which frees 2.01 eV. The atoms then move, by 2.5 amu^½ Å in mass-weighted distance, and give 0.50 eV to phonons, so the emission peaks at 1.51 eV. Of that relaxation, 0.19 eV is the correction for the cell's size, mostly for the ions' polarisation beyond it. The motion and its forces are only those within the cell. By the forces that set off that motion, the phonons' mean energy is 45 meV, and so the Huang–Rhys factor is 11. That makes the band 0.35 eV wide at half its height in the cold, and 0.42 eV at 300 K. The two states' parabolas cross 1.1 eV up, which is the classical barrier to capture without light. Any error in HSE06's gap passes into these energies. Stiff modes rule the phonons' mean energy, so the Huang–Rhys factor is a lower bound. The hole is taken from its band's edge, though by this method it first traps itself in this crystal, by perhaps 0.15 eV, which would lower the zero-phonon line by as much. In our tests in GaN, this method's emission peaks were 0.15 to 0.9 eV too low."]}, "run_times": {"this_property": ["Our DFT code, r²SCAN single point (20 atoms, 36 k-points): 16 s on 4 vCPUs (Intel Xeon).", "Our DFT code, HSE06 single point (20 atoms, 32 k-points): 1.9 min on 16 vCPUs (Intel Xeon).", "Our DFT code, r²SCAN single point with band energies (20 atoms, 72 k-points, bands at 4 k-points): 24 s on 4 vCPUs (Intel Xeon).", "Our DFT code, r²SCAN DFPT Γ-point phonons, permittivity and Born charges with their ground state (20 atoms, 75 k-points, further k-points of its own for the field's response): 82 s on 16 vCPUs (Intel Xeon).", "pydefect, finite-size charge corrections, 17 runs: 1 to 3 s each on 4 vCPUs, summing to 29 s.", "Its runs, timed or not, include those on the perfect crystal, and any on an element, but not those behind its hull of competing phases."]}}